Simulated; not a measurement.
{"formula": "CeTaN2S", "space_group": "P4mm", "property": "relaxed structure and formation energy", "method": {"name": "r²SCAN", "program": "dft", "known_error": "On compounds other than oxides and halides in our tests, it missed measured formation enthalpies by 0.06 eV per atom and volumes by 1.6% on average. Its competing phases and elements may have used any of our builds. Put on one zero, their energies agreed within 0.13 meV per atom in nine of ten, but about one magnetic run in fifty ended in another state."}, "notes": ["A learned potential took the relaxation's first steps, and DFT finished it. No distortion of lower symmetry was looked for, except any that an order of spins or orbitals brings, so the crystal may be unstable against one.", "The values with spin–orbit coupling rest on a further run, with no atom moved and the spins started along c. All the others leave it out.", "The hull is built from a list of measured and predicted phases of these elements, in the same method. Most of those were relaxed by a learned potential and then loosely by DFT, which in a few left the potential's cell as it was.", "In our tests the cohesive energies of 22 transition metals missed by 0.4 eV per atom on average, and a compound carries its elements' errors in proportion.", "The states at the Fermi level are averaged over about 0.1 eV.", "Our list of phases has no other structure of this formula, so none was compared.", "r²SCAN leaves the 4f electron of trivalent Ce at the Fermi level, which can make an insulator a metal. A partly filled 4f shell has several states in r²SCAN, and a calculation can end in one that is up to 0.1 eV per atom above the lowest.", "r²SCAN can give a metal moments that are too large, or that the real one lacks, and can choose the wrong order.", "The moment on Ce is the spin alone, without the orbital moment, which opposes the spin and is usually larger."], "caution": "Some of these results are doubtful; see the notes after them.", "structure": {"cell": {"a": 3.917, "c": 5.762}, "sites": [["Ce", "1a", 0, 0, 0], ["Ta", "1b", 0.5, 0.5, 0.338], ["N", "2c", 0.5, 0, 0.238], ["S", "1b", 0.5, 0.5, 0.7488]], "relaxed_in": "r²SCAN", "before_relaxation": {"source": "a calculated one from the Alexandria database", "space_group": "P4mm", "cell": {"a": 3.919, "c": 5.765}, "sites": [["Ce", "1a", 0, 0, 0], ["Ta", "1b", 0.5, 0.5, 0.335], ["N", "2c", 0.5, 0, 0.2297], ["S", "1b", 0.5, 0.5, 0.7476]]}}, "values": {"formation_energy_eV_per_atom": -1.681, "energy_above_hull_meV_per_atom": 77, "cohesive_energy_eV_per_atom": 6.57, "band_gap_eV": 0.0, "states_at_fermi_level_per_eV_per_atom": 0.41, "unenhanced_sommerfeld_coefficient_mJ_per_K2_per_mol_of_atoms": 0.97, "density_g_per_cm3": 7.16, "volume_Å3_per_atom": 17.68, "magnetic_order": "antiferromagnetic", "kind_of_order_is_decided_in_this_method": false, "net_moment_μB_per_formula_unit": 0.0, "formation_energy_with_spin_orbit_eV_per_atom": -1.678, "band_gap_with_spin_orbit_eV": 0.0, "states_at_fermi_level_with_spin_orbit_per_eV_per_atom": 0.41, "dimensions_of_bonding": 3, "is_polar": true, "nearest_neighbours_Å": {"Ta–N": 2.04, "Ta–S": 2.37, "Ce–N": 2.39}, "neighbours": {"Ce": "4 N at 2.39 Å and 4 S at 3.13 Å", "Ta": "4 N at 2.04 Å and 1 S at 2.37 Å [TaN₄S square pyramid]", "N": "2 Ta at 2.04 Å (147° apart) and 2 Ce at 2.39 Å", "S": "1 Ta at 2.37 Å and 4 Ce at 3.13 Å"}, "shortest_distances_of_other_pairs_Å": {"Ce–Ta": 3.39, "Ce–Ce": 3.92, "Ta–Ta": 3.92}, "lowest_mixture_of_other_formulas": [{"formula": "Ce2S3", "space_group": "Pnma", "share_of_atoms": 0.333, "formation_energy_eV_per_atom": -2.422, "structure_is_from": "the Materials Project"}, {"formula": "Ta3N5", "space_group": "Cmcm", "share_of_atoms": 0.267, "formation_energy_eV_per_atom": -1.274, "structure_is_from": "the Materials Project"}, {"formula": "CeTa2N4", "space_group": "Cmcm", "share_of_atoms": 0.233, "formation_energy_eV_per_atom": -1.51, "structure_is_from": "Alexandria"}, {"formula": "CeTaN3", "space_group": "Pnma", "share_of_atoms": 0.167, "formation_energy_eV_per_atom": -1.554, "structure_is_from": "our own calculations"}], "energy_above_that_mixture_meV_per_atom": 77}, "notes_on_the_results": {"notes": ["Through its 4 N and 4 S, Ce shares faces with 4 Ce, edges with 4 Ta, and corners with 4 Ce and 4 Ta. Through its 4 N and 1 S, Ta shares edges with 4 Ce, and corners with 4 Ce and 4 Ta (Ta–N–Ta 147°).", "The formation energy is relative to fcc Ce, bcc Ta, N₂ molecules and orthorhombic S₈.", "The magnetic order is undecided, since the states that were compared may fill their orbitals differently.", "In its magnetic order, a distortion shifts atoms by up to 0.01 Å, which is averaged out in the structure that is given."]}, "run_times": {"relaxation_and_ground_state": ["The learned potential PET-MAD, first guess at the structure, which DFT may not use (5 atoms): 14 s on 4 vCPUs (AMD EPYC).", "r²SCAN single point, 11 runs (spin-polarised): from 19 s (5 atoms, 96 k-points) to 2.9 min (10 atoms, 250 k-points, light settings) on 4 vCPUs (Intel Xeon), summing to 13 min.", "r²SCAN single point, 4 runs (spin-polarised): from 52 s (20 atoms, 128 k-points, light settings) to 5.1 min (20 atoms, 512 k-points) on 16 vCPUs (Intel Xeon), summing to 9.0 min.", "r²SCAN relaxation (5 atoms, 490 k-points, spin-polarised, 7 steps): 4.6 min on 4 vCPUs (Intel Xeon).", "r²SCAN relaxation, 3 runs (spin-polarised): from 85 s (10 atoms, 240 k-points, 7 steps) to 5.4 min (20 atoms, 120 k-points, 9 steps) on 16 vCPUs (Intel Xeon), summing to 8.4 min.", "r²SCAN single point (5 atoms, 490 k-points, light settings): 10 s on 4 vCPUs (Intel Xeon).", "r²SCAN single point with band energies (10 atoms, 1,024 k-points, bands at 198 k-points, spin-polarised): 1.7 min on 16 vCPUs (Intel Xeon).", "r²SCAN single point with density of states (10 atoms, 128 k-points, 1,024-point k-mesh for the density of states, spin-polarised): 26 s on 16 vCPUs (Intel Xeon).", "r²SCAN+SOC single point with density of states (10 atoms, 128 k-points, 1,024-point k-mesh for the density of states): 7.7 min on 16 vCPUs (Intel Xeon).", "Together these used 8.4 vCPU-hours."]}}